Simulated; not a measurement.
{"material": "amorphous SiO₂/largely crystalline HfO₂ with an oxide layer of 75% B and 25% P", "family": "dipole layers between amorphous silica and largely crystalline hafnia", "design": {"dopant": "P", "codopant": "B", "share": 75}, "added_cations_1e14_per_cm2": {"B": 5.44, "P": 1.81}, "method": "Learned potentials made this structure. NEP89 quenched the two films, and PET-MAD relaxed them, and then, with every mass set to 25 u, melted the middle of the stack at 5000 K, held it at 3200 K for 4.5 ps, cooled it to 1400 K in 9 ps and then to 100 K, and relaxed it. r²SCAN at 500 eV (PAW, Γ point, dipole correction) then relaxed it for up to 12 steps, towards 0.12 eV/Å. Atoms tagged 0 stayed where the potentials put them, and those tagged 2 moved as one body. The undoped stacks' and crystalline oxides' values were calculated beforehand in the DFT code, with the same PAW files. A threshold shift is the vacuum step of a blank, which is the same stack with a layer of HfO₂, less this stack's. In trials with P alone, no chain of bonds joined the silica to the hafnia in 3 of 16 cells. The shift of such a cell is that of two separate faces with the oxide between them, and not of a bonded gate stack.", "check_against_measurements": "This method missed its check: for six elements, differences between mean shifts were 0.32 V off, where 0.25 was allowed and predicting no change gives 0.44. That supports a large change's direction, and not its size. The other quantities are unchecked. No measured shift was compared for B. No measured shift was compared for P.", "limits": "There is no silicon channel, gate metal or fixed charge, and the layer was put at the interface by hand. The potentials have no explicit long-range electrostatics. PET-MAD's energies favour large dipoles more than r²SCAN's do, so it probably exaggerates differences between layers. The slab's free faces can set its gap. The melt's height is fixed by an assumed volume for each oxide, which the added thickness mostly repeats.", "note": "This is one small glass. Its step scatters from glass to glass by 0.6 to 1.2 V, depending on the layer, so only the mean of many is a prediction. A state's shares are as the DFT code divides it among the atoms, and another division would give other shares.", "zero_of_the_shifts": "The blank only adds HfO₂ to HfO₂, which should shift nothing, yet its vacuum step lies 0.26 ± 0.05 V from that of the stack with no layer, for an unknown cause. So the zero of these shifts is unsure by about that much, and those from the blank were mostly more negative than the measured ones.", "threshold_shift_of_all_cells_V": {"mean": -0.31, "standard_error": 0.099, "cells": 124, "mean_from_the_stack_with_no_layer": -0.061}, "r2SCAN": {"vacuum_step_hafnia_less_silica_eV": -0.62, "slab_gap_eV": 4.121, "highest_filled_state_shares": {"O": 0.96, "Si": 0.0, "Hf": 0.04, "B": 0.0, "P": 0.0}, "lowest_empty_state_shares": {"O": 0.37, "Si": 0.0, "Hf": 0.61, "B": 0.01, "P": 0.01}, "threshold_shift_V": -0.551, "largest_force_left_eV_per_angstrom": 0.079, "dopants": {"B": {"effective_coordination_number": 2.94, "oxygen_bond_angstrom": 1.364, "share_of_its_oxygens_on_Si": 0.25, "share_of_its_oxygens_on_Hf": 0.62}, "P": {"effective_coordination_number": 3.97, "oxygen_bond_angstrom": 1.538, "share_of_its_oxygens_on_Si": 0.0, "share_of_its_oxygens_on_Hf": 0.88}}, "Si_O_Si_bridges": 46, "oxygens_on_one_Si": 4, "O_O_bonds": 0}, "structure_from_the_learned_potentials": {"cell_angstrom": [10.5, 10.5, 29.0], "elements": "O O O O O Si Si O O O O O O O Si O O Si O O O Si Si Si Si O O Si O O O Si O Si O O O O O O O Si O O O Si O Si O O Si Si O O Si O Si O O Si Si O O O Si O Si O O Si O Si Hf Hf Hf Hf Hf O O O O Hf O O Hf O Hf Hf Hf O O O O Hf O Hf O O O O O O O O O O O O O O O Hf Hf O Hf O Hf O O O Hf O Hf O O O O Hf O Hf O Hf Hf Hf O O O O O O O O O Hf O O O B O O O B O O B O O B P O O B O O B P", "tags": "1110111100111110000111101000101100000110110110000100000100101100011000012121212121222121221112221112222122112112122122121111221111112122122122111111111111111111111111", "positions_angstrom": [[1.143, 8.14, 12.343], [2.375, 7.276, 10.226], [2.11, 4.371, 9.952], [6.349, 4.383, 5.716], [7.142, 8.841, 9.398], [2.054, 6.928, 11.787], [1.687, 4.126, 11.494], [8.522, 6.561, 17.109], [3.03, 7.819, 6.069], [0.044, 4.913, 8.447], [10.204, 0.242, 9.978], [8.936, 1.55, 11.925], [8.582, 9.537, 11.689], [5.246, 7.649, 11.55], [1.783, 9.618, 12.185], [4.617, 9.996, 6.237], [5.6, 1.878, 5.723], [1.66, 4.864, 8.503], [2.139, 3.711, 7.471], [1.256, 5.568, 12.056], [8.111, 3.93, 11.896], [6.603, 3.715, 11.34], [2.45, 8.698, 9.403], [7.954, 4.515, 5.981], [6.25, 6.604, 10.833], [3.749, 8.804, 8.417], [10.024, 2.492, 7.402], [2.183, 3.877, 5.85], [4.201, 2.147, 10.092], [4.959, 3.397, 7.796], [0.544, 0.118, 12.443], [9.332, 3.006, 11.37], [3.728, 3.622, 5.42], [8.817, 10.15, 6.117], [9.662, 0.844, 5.385], [1.021, 2.878, 5.255], [1.15, 9.013, 8.415], [5.883, 5.15, 11.387], [6.192, 6.499, 9.215], [2.187, 6.271, 7.908], [0.359, 3.262, 11.807], [4.16, 2.398, 11.701], [5.723, 0.973, 8.195], [9.631, 8.243, 9.716], [2.428, 9.76, 10.675], [6.803, 7.678, 8.267], [1.872, 5.429, 5.441], [10.202, 9.527, 8.899], [5.679, 7.827, 7.098], [2.198, 4.004, 17.453], [5.149, 3.364, 6.168], [10.038, 2.383, 5.774], [9.385, 9.998, 7.618], [8.171, 4.303, 7.596], [5.798, 0.552, 6.613], [6.585, 3.029, 9.854], [9.48, 3.697, 8.344], [8.848, 3.365, 5.234], [5.63, 2.801, 12.256], [4.233, 8.568, 6.903], [8.261, 8.428, 10.554], [9.264, 3.064, 9.775], [7.244, 10.468, 6.233], [8.555, 5.945, 5.464], [9.135, 7.288, 6.183], [3.003, 3.441, 12.115], [5.374, 2.367, 8.977], [8.223, 7.359, 7.542], [0.26, 7.228, 6.361], [1.817, 6.752, 6.396], [8.934, 8.699, 5.382], [9.699, 0.205, 11.529], [0.96, 1.346, 23.329], [1.407, 7.433, 17.605], [3.555, 3.096, 22.245], [8.349, 8.086, 18.826], [8.803, 6.596, 22.221], [2.057, 3.511, 14.877], [2.438, 4.844, 21.949], [4.081, 10.15, 20.059], [7.683, 4.846, 21.937], [0.507, 3.87, 16.056], [4.926, 3.1, 23.718], [7.368, 10.09, 23.755], [6.22, 1.344, 23.341], [4.53, 4.783, 15.747], [3.556, 6.597, 22.242], [3.504, 3.106, 16.079], [8.801, 10.095, 22.22], [2.112, 3.093, 23.766], [3.603, 6.63, 20.192], [8.983, 6.488, 19.922], [0.11, 0.793, 18.74], [6.22, 4.845, 23.338], [10.17, 3.095, 23.696], [0.964, 4.843, 23.331], [1.279, 3.606, 19.935], [6.445, 7.808, 19.198], [8.564, 0.748, 17.213], [4.965, 1.352, 21.759], [4.965, 8.346, 21.758], [7.369, 6.596, 23.752], [2.111, 6.596, 23.758], [4.397, 9.591, 16.667], [7.684, 8.345, 21.934], [10.212, 1.349, 21.74], [3.828, 3.165, 20.097], [8.862, 3.111, 20.086], [10.213, 8.35, 21.741], [0.806, 1.796, 16.432], [1.93, 9.481, 16.621], [6.222, 8.343, 23.336], [10.048, 4.743, 19.63], [7.368, 3.097, 23.754], [0.964, 8.347, 23.329], [3.092, 8.464, 18.304], [3.553, 10.099, 22.241], [4.924, 10.099, 23.713], [2.977, 6.65, 16.427], [2.11, 10.096, 23.762], [0.064, 10.403, 16.784], [10.201, 3.634, 17.902], [1.4, 2.264, 18.471], [3.374, 1.734, 17.912], [10.171, 6.597, 23.696], [4.924, 6.597, 23.718], [1.201, 6.074, 19.037], [4.666, 8.237, 19.691], [5.051, 10.425, 14.183], [5.844, 8.658, 15.449], [9.228, 4.76, 15.355], [2.908, 4.885, 19.468], [8.801, 3.096, 22.221], [8.553, 1.253, 19.281], [2.437, 1.348, 21.946], [10.212, 4.844, 21.743], [8.51, 9.877, 19.928], [2.439, 8.349, 21.948], [4.963, 4.85, 21.758], [10.264, 8.578, 17.858], [10.168, 10.101, 23.695], [7.684, 1.345, 21.943], [4.949, 2.038, 15.268], [4.719, 1.459, 19.524], [3.801, 1.04, 12.459], [9.397, 7.241, 14.807], [7.586, 8.675, 14.502], [7.519, 10.474, 16.755], [6.57, 1.47, 18.965], [2.928, 9.65, 13.369], [3.381, 6.756, 12.667], [4.584, 7.384, 12.744], [7.771, 7.052, 11.231], [5.492, 6.97, 16.541], [5.551, 0.891, 15.081], [6.633, 0.395, 15.768], [7.362, 9.195, 17.153], [8.868, 8.575, 14.816], [9.378, 6.184, 15.925], [4.37, 5.397, 18.112], [9.695, 9.583, 15.205], [3.207, 9.28, 17.149], [5.066, 7.719, 13.939], [0.407, 6.061, 16.372], [3.934, 0.055, 13.346], [4.34, 5.988, 16.685]]}, "structure_after_r2SCAN": {"cell_angstrom": [10.5, 10.5, 29.0], "elements": "O O O O O Si Si O O O O O O O Si O O Si O O O Si Si Si Si O O Si O O O Si O Si O O O O O O O Si O O O Si O Si O O Si Si O O Si O Si O O Si Si O O O Si O Si O O Si O Si Hf Hf Hf Hf Hf O O O O Hf O O Hf O Hf Hf Hf O O O O Hf O Hf O O O O O O O O O O O O O O O Hf Hf O Hf O Hf O O O Hf O Hf O O O O Hf O Hf O Hf Hf Hf O O O O O O O O O Hf O O O B O O O B O O B O O B P O O B O O B P", "tags": "1110111100111110000111101000101100000110110110000100000100101100011000012121212121222121221112221112222122112112122122121111221111112122122122111111111111111111111111", "positions_angstrom": [[1.114, 8.145, 12.307], [2.376, 7.277, 10.217], [2.105, 4.365, 9.948], [6.349, 4.383, 5.716], [7.145, 8.841, 9.395], [2.031, 6.929, 11.776], [1.657, 4.132, 11.488], [8.313, 6.807, 17.144], [3.03, 7.819, 6.069], [0.044, 4.913, 8.447], [10.188, 0.242, 9.973], [8.916, 1.542, 11.912], [8.584, 9.52, 11.689], [5.226, 7.634, 11.551], [1.766, 9.617, 12.168], [4.617, 9.996, 6.237], [5.6, 1.878, 5.723], [1.66, 4.864, 8.503], [2.139, 3.711, 7.471], [1.21, 5.579, 12.016], [8.083, 3.91, 11.906], [6.576, 3.7, 11.348], [2.448, 8.697, 9.401], [7.954, 4.515, 5.981], [6.228, 6.596, 10.834], [3.749, 8.804, 8.417], [10.024, 2.492, 7.402], [2.183, 3.877, 5.85], [4.175, 2.17, 10.083], [4.959, 3.397, 7.796], [0.536, 0.126, 12.428], [9.306, 3.0, 11.363], [3.728, 3.622, 5.42], [8.817, 10.15, 6.117], [9.662, 0.844, 5.385], [1.021, 2.878, 5.255], [1.15, 9.013, 8.415], [5.865, 5.137, 11.373], [6.185, 6.503, 9.212], [2.187, 6.271, 7.908], [0.335, 3.257, 11.786], [4.118, 2.412, 11.695], [5.723, 0.973, 8.195], [9.631, 8.239, 9.714], [2.419, 9.764, 10.662], [6.803, 7.678, 8.267], [1.872, 5.429, 5.441], [10.202, 9.527, 8.899], [5.679, 7.827, 7.098], [2.008, 4.17, 17.564], [5.149, 3.364, 6.168], [10.038, 2.383, 5.774], [9.385, 9.998, 7.618], [8.171, 4.303, 7.596], [5.798, 0.552, 6.613], [6.573, 3.008, 9.863], [9.48, 3.697, 8.344], [8.848, 3.365, 5.234], [5.592, 2.791, 12.258], [4.233, 8.568, 6.903], [8.26, 8.415, 10.554], [9.237, 3.065, 9.769], [7.244, 10.468, 6.233], [8.555, 5.945, 5.464], [9.135, 7.288, 6.183], [2.974, 3.463, 12.126], [5.36, 2.366, 8.98], [8.223, 7.359, 7.542], [0.26, 7.228, 6.361], [1.817, 6.752, 6.396], [8.934, 8.699, 5.382], [9.687, 0.2, 11.525], [0.735, 1.551, 23.425], [1.219, 7.638, 17.716], [3.329, 3.301, 22.34], [8.139, 8.296, 18.904], [8.577, 6.801, 22.317], [1.822, 3.71, 14.963], [2.213, 5.05, 22.044], [3.853, 10.346, 20.146], [7.458, 5.052, 22.032], [0.31, 4.081, 16.175], [4.7, 3.305, 23.813], [7.142, 10.295, 23.85], [5.994, 1.549, 23.436], [4.328, 4.84, 15.938], [3.33, 6.803, 22.337], [3.245, 3.18, 16.161], [8.575, 10.301, 22.316], [1.886, 3.298, 23.861], [3.353, 6.853, 20.29], [8.761, 6.699, 19.993], [-0.103, 1.005, 18.839], [5.994, 5.051, 23.433], [9.944, 3.3, 23.792], [0.739, 5.048, 23.427], [1.046, 3.819, 20.039], [6.232, 8.048, 19.296], [8.354, 0.908, 17.306], [4.739, 1.557, 21.854], [4.74, 8.551, 21.853], [7.143, 6.801, 23.848], [1.885, 6.801, 23.854], [4.164, 9.733, 16.525], [7.459, 8.55, 22.029], [9.986, 1.554, 21.835], [3.576, 3.345, 20.178], [8.635, 3.316, 20.181], [9.987, 8.555, 21.837], [0.669, 1.988, 16.56], [1.716, 9.675, 16.684], [5.996, 8.548, 23.432], [9.817, 4.934, 19.728], [7.142, 3.302, 23.85], [0.738, 8.552, 23.424], [2.974, 8.66, 18.3], [3.328, 10.304, 22.336], [4.698, 10.304, 23.808], [2.766, 6.759, 16.516], [1.884, 10.301, 23.857], [-0.134, 10.61, 16.882], [9.99, 3.811, 18.003], [1.217, 2.454, 18.602], [3.182, 1.88, 18.007], [9.945, 6.802, 23.791], [4.699, 6.802, 23.813], [0.996, 6.276, 19.126], [4.444, 8.431, 19.787], [5.009, 10.506, 14.144], [5.676, 8.755, 15.48], [9.056, 4.99, 15.43], [2.696, 5.09, 19.574], [8.576, 3.302, 22.317], [8.347, 1.452, 19.365], [2.211, 1.553, 22.042], [9.987, 5.049, 21.839], [8.298, 10.079, 20.008], [2.214, 8.554, 22.043], [4.737, 5.056, 21.854], [10.071, 8.787, 17.954], [9.943, 10.307, 23.79], [7.458, 1.55, 22.038], [4.581, 2.064, 15.235], [4.514, 1.65, 19.638], [3.716, 1.046, 12.408], [9.263, 7.461, 14.869], [7.435, 8.876, 14.564], [7.293, 10.665, 16.815], [6.355, 1.645, 19.072], [2.91, 9.649, 13.348], [3.35, 6.753, 12.662], [4.55, 7.392, 12.747], [7.753, 7.042, 11.221], [5.285, 7.082, 16.563], [5.342, 0.996, 15.1], [6.438, 0.665, 15.846], [7.113, 9.381, 17.195], [8.715, 8.791, 14.884], [9.203, 6.412, 15.993], [4.181, 5.629, 18.256], [9.53, 9.803, 15.277], [3.018, 9.452, 17.126], [5.01, 7.771, 13.936], [0.212, 6.286, 16.485], [3.89, 0.081, 13.313], [4.13, 6.111, 16.792]]}, "run_times": ["melt and quench of 2 cells with the learned potential PET-MAD, 64 runs (166 atoms): 1,981 to 5,864 s each on 4 vCPUs (AMD EPYC, Intel Xeon).", "r²SCAN relaxation, 127 runs (166 atoms): 99 to 917 s each on 16 vCPUs (AMD EPYC, Intel Xeon).", "HSE06 single point, 4 runs (166 atoms): 399 to 1,049 s each on 16 vCPUs (AMD EPYC, Intel Xeon)."]}